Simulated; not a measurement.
{"formula": "Pu2N2F7", "space_group": "Cmmm", "property": "magnetic ground state among collinear orders", "method": {"name": "r²SCAN+rVV10", "program": "dft", "known_error": "On compounds of Ce, Yb and the actinides in our tests, it told rightly whether a magnet has a net moment or is an antiferromagnet in 29 of 41, and gave moments to 30 of 43 that have no magnetic order."}, "notes": ["The moments are spins alone, and a site's is that within a sphere whose radius is about 0.4 of its atom's shortest bond.", "A partly filled 5f shell has several states in r²SCAN, and a calculation can end in one that is up to 0.1 eV per atom above the lowest, with another gap and another ranking of the magnetic orders.", "The moments on plutonium are the spins alone, without the orbital moment, which opposes the spin and is usually as large or larger. The real moments on plutonium, and their order, may be quite different, or they may vanish.", "r²SCAN puts the filled 5f levels of plutonium too high and the empty ones too low, so the real gap may be much wider than r²SCAN's, as it was by 1.5 to 2 eV in our tests of three dioxides."], "caution": "Some of these results are doubtful; see the notes after them.", "structure": {"cell": {"a": 7.461, "b": 8.353, "c": 6.227}, "sites": [["Pu", "4i", 0, 0.2767, 0], ["N", "4h", 0.0734, 0, 0.5], ["F", "2a", 0, 0, 0], ["F", "4l", 0, 0.5, 0.2075], ["F", "8m", 0.25, 0.25, 0.203]], "relaxed_in": "r²SCAN+rVV10", "starting_structure": "a calculated one from the Alexandria database"}, "values": {"magnetic_order": "ferromagnetic", "kind_of_order_is_decided_in_this_method": false, "net_moment_μB_per_formula_unit": 9.0, "magnetisation_T": 0.54, "site_moments_μB": {"Pu": 3.97}, "list_of_orders": [{"order": "spins opposed in none of the Pu–Pu pairs at 3.73 Å, none at 3.76 Å, none at 4.62 Å and all at 6.23 Å", "energy_meV_per_magnetic_atom": 0.0}, {"order": "parallel spins", "energy_meV_per_magnetic_atom": 0}, {"order": "spins opposed in none of the Pu–Pu pairs at 3.73 Å, half at 3.76 Å, all at 4.62 Å and none at 6.23 Å", "energy_meV_per_magnetic_atom": 2.3}, {"order": "spins opposed in none of the Pu–Pu pairs at 3.73 Å, half at 3.76 Å, all at 4.62 Å and all at 6.23 Å", "energy_meV_per_magnetic_atom": 2.4}]}, "ground_state": {"method": "r²SCAN+rVV10", "program": "dft", "energy_above_hull_meV_per_atom": null}, "notes_on_the_results": {"notes": ["By their coarse meshes of k-points, the list's energies can be several meV off.", "The magnetic order is undecided, since the lowest states are too close to rank with confidence. One of them has opposed spins and no net moment, and the values are for another. The pairs that F bridges at over 140° are Pu–F–Pu at 4.62 Å (180°).", "This is the lowest state found from 14 collinear starts. The list's distances and energies, per Pu, are from rougher runs with fewer k-points, on the structure relaxed from parallel spins. With the full k-points, and relaxed only where that promised a gain, the best other state lies within 0.1 meV per Pu of it. The list leaves out further states, from +3.7 up.", "An order of the f orbitals strains the crystal by up to 2.0% and shifts atoms by up to 0.05 Å, which is averaged out in the structure that is given. Before that averaging, Pu has 7 F at 2.25 to 2.31 Å.", "The f electrons can settle in several states here, and a plain start needn't reach the lowest. So after a first relaxation and search of the magnetic orders, the DFT code searched for it, on coarse settings and with no symmetry imposed. The r²SCAN+rVV10 structure and order were then found again, starting from that search's orbitals, which may have less symmetry than the structure that is given. A lower state may still exist, as in a larger cell. The starts and orders that this record tells of are the second search's. Each search of the orbitals was also tried with a negligible U, of 10⁻⁶ eV, which can change where it ends. The crystal isn't compared with competing phases, since their orbitals weren't searched in that way. The ground state wasn't run with spin–orbit coupling, since such a run can't be started from chosen orbitals here."]}}